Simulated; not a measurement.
{"formula": "NiCoSe2", "space_group": "P-4m2", "property": "magnetocrystalline anisotropy and orbital moments", "method": {"name": "r²SCAN with spin–orbit coupling, in the projected form, by second variation, summed by tetrahedra", "program": "dft", "known_error": "On 20 ferromagnetic metals in our tests, given their measured structures and orders, it had the measured easy direction for 16 and the anisotropy constant within a factor of two for 10, but another order can reverse its sign. r²SCAN has no unique form for spins that can tilt. On 60 random magnets with small cells, in the DFT code but with smearing, older PAW data and coarser k-meshes, the spin–orbit part in its multicollinear form, which we trust less, differed from the projected form's by a median of 21%, and had the other sign for 6. In the projected form, second variation came within 10% of self-consistent runs for 56 of the 58 of those that had both."}, "notes": ["In the calculated order, spins are opposed in all of the Co–Co pairs at 3.70 Å and in none at 5.23 Å. The real crystal's pattern can be another.", "The anisotropy is for 0 K, and includes the dipolar energy. We haven't tested the orbital moments against measurements.", "The remaining notes are on the crystal's structure and ground state.", "Without a U, r²SCAN+rVV10 can turn an insulating sulfide or selenide with moments into a metal, as r²SCAN did GaV₄S₈ in our tests, though most such metals had no gap in HSE06 either.", "r²SCAN+rVV10 can give a metal moments that are too large, or that the real one lacks, and can choose the wrong order."], "caution": "The crystal's structure or ground state is in some doubt; see the notes after the results.", "values": {"anisotropy_constant_MJ_per_m3": -2.03, "anisotropy_energy_meV_per_magnetic_atom": -0.93, "easy_plane_at_right_angles_to": "c", "direction_is_clear_of_the_k_point_error": true, "orbital_moments_μB": {"spins along c": {"Ni": 0.006, "Co": 0.077}, "spins along b": {"Ni": 0.003, "Co": 0.097}}}, "structure": {"cell": {"a": 3.699, "c": 5.36}, "sites": [["Ni", "1a", 0, 0, 0], ["Co", "1b", 0.5, 0.5, 0], ["Se", "2g", 0, 0.5, 0.2656]], "relaxed_in": "r²SCAN+rVV10", "starting_structure": "a calculated one from the Alexandria database"}, "ground_state": {"method": "r²SCAN+rVV10", "program": "dft", "energy_above_hull_meV_per_atom": 88, "magnetic_order": "ferrimagnetic", "kind_of_order_is_decided_in_this_method": false}, "notes_on_the_results": {"notes": ["Spin–orbit coupling is added to the collinear state by second variation. In r²SCAN the spin moments within atomic spheres are Ni 0.06; Co 1.93 and −1.89 μB.", "The spins lie in the plane at right angles to c. Along c they cost 0.93 meV per magnetic atom more, so K = −2.03 MJ/m³, to within about 0.05 from the k-points and how they are summed. The order has less symmetry than the crystal, and these directions are for one of its domains.", "In meV per magnetic atom, the energy along b less that along c is made of −0.92 from spin–orbit coupling in second variation with smearing, −0.01 from removing the smearing and +0.01 from the dipolar fields between the atoms (without a sample's shape). Half the change in each element's spin–orbit energy is Ni −0.51, Co −0.81, Se +0.43. That splits what two elements cause together equally between them, and would add up to the first part if second order were exact.", "Orbital moments are means over a site's atoms, projected on orthogonalised (Löwdin) atomic orbitals, in second variation, and positive where parallel to the atom's spin.", "The dipolar part is summed over the spin density of the run without spin–orbit coupling. It leaves out each atom's field on itself, taking an atom to be all the points that lie nearest to it.", "In its projected form, r²SCAN sees the spin density only along the direction that is being tested, so a tilt of the spins away from that direction has no exchange field.", "The finest k-mesh has 1,440 points. The directions' energies are summed on it by tetrahedra, which have no smearing but converge more slowly with the k-mesh. The density, the spin and orbital moments and the elements' shares have a Gaussian smearing of 0.1 eV. The PAW data and the cutoff, of 561 eV, are the defaults of the DFT code.", "The remaining notes are on the crystal's structure and ground state.", "Another structure of this formula, one from the Materials Project in space group P-3m1, lies 18 meV per atom below the crystal."]}, "run_times": {"this_property": ["r²SCAN single point (16 atoms, 180 k-points, spin-polarised): 1.9 min on 8 vCPUs (Intel Xeon).", "NumPy and SciPy, dipolar sum over the spin density: 6 s on 8 vCPUs (Intel Xeon).", "r²SCAN single point with force-theorem magnetic anisotropy, continued from the converged state (16 atoms, 180 k-points, 1,440-point k-mesh for the non-self-consistent bands, spin-polarised): 12 min on 8 vCPUs (Intel Xeon).", "Together these used 1.8 vCPU-hours."]}}